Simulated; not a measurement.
{"formula": "Ni12ZnGa3", "space_group": "P4/mmm", "property": "electric field gradients and quadrupole couplings", "method": {"name": "r²SCAN", "program": "our DFT code", "known_error": "In our tests on 74 crystals, none a known magnet or with a U, 83 quadrupole couplings lay typically 10% from the measured ones, but small ones can be far off, and in four salts with nearly degenerate d orbitals Fe's Mössbauer splittings were mostly 1.6 to 3 times too large."}, "notes": ["The gradients are for atoms at rest. Vzz is the tensor's principal value of largest size. A coupling is the size of eQVzz/h, for the isotope's tabulated quadrupole moment Q (Stone, IAEA, INDC(NDS)-0833, 2021). A site's number counts its element's sites in the structure's order.", "The gradients are those of the magnetic state, whose order, uneven filling of the orbitals or slight distortion can give a site a gradient or an asymmetry that the structure's symmetry forbids. Where it makes a site's atoms differ, the largest is given. An NQR line leaves out the hyperfine field of that order, which would split it.", "The remaining notes are on the crystal's structure and ground state.", "r²SCAN can give a metal moments that are too large, or that the real one lacks, and can choose the wrong order."], "caution": "Some of these results are doubtful; see the notes after them.", "values": {"sites": {"Ni1": {"Vzz_1e21_V_per_m2": 0.07, "asymmetry": 0.0, "isotope": "61Ni", "quadrupole_coupling_size_MHz": 0.29, "highest_NQR_line_MHz": 0.145}, "Ni2": {"Vzz_1e21_V_per_m2": -1.8, "asymmetry": 0.0, "isotope": "61Ni", "quadrupole_coupling_size_MHz": 7.05, "highest_NQR_line_MHz": 3.53}, "Ni3": {"Vzz_1e21_V_per_m2": -1.69, "asymmetry": 0.0, "isotope": "61Ni", "quadrupole_coupling_size_MHz": 6.63, "highest_NQR_line_MHz": 3.32}, "Ni4": {"Vzz_1e21_V_per_m2": -0.87, "asymmetry": 0.12, "isotope": "61Ni", "quadrupole_coupling_size_MHz": 3.41, "highest_NQR_line_MHz": 1.71}, "Ni5": {"Vzz_1e21_V_per_m2": -1.83, "asymmetry": 0.03, "isotope": "61Ni", "quadrupole_coupling_size_MHz": 7.16, "highest_NQR_line_MHz": 3.58}, "Zn": {"Vzz_1e21_V_per_m2": 0.34, "asymmetry": 0.0, "isotope": "67Zn", "quadrupole_coupling_size_MHz": 1.0, "highest_NQR_line_MHz": 0.3}, "Ga1": {"Vzz_1e21_V_per_m2": -0.04, "asymmetry": 0.0, "Vzz_axis": "along c", "isotope": "69Ga", "quadrupole_coupling_size_MHz": 0.181, "highest_NQR_line_MHz": 0.091}, "Ga2": {"Vzz_1e21_V_per_m2": -0.16, "asymmetry": 0.0, "Vzz_axis": "along c", "isotope": "69Ga", "quadrupole_coupling_size_MHz": 0.653, "highest_NQR_line_MHz": 0.327}}}, "structure": {"cell": {"a": 3.54, "c": 14.132}, "sites": [["Ni", "1a", 0, 0, 0], ["Ni", "1b", 0, 0, 0.5], ["Ni", "2g", 0, 0, 0.2501], ["Ni", "4i", 0, 0.5, 0.1249], ["Ni", "4i", 0, 0.5, 0.3747], ["Zn", "1c", 0.5, 0.5, 0], ["Ga", "1d", 0.5, 0.5, 0.5], ["Ga", "2h", 0.5, 0.5, 0.2491]], "relaxed_in": "r²SCAN", "starting_structure": "a calculated one from the Alexandria database"}, "ground_state": {"method": "r²SCAN", "program": "our DFT code", "energy_above_hull_meV_per_atom": 6, "magnetic_order": "ferromagnetic"}, "notes_on_the_results": {"notes": ["At Ga1, a coarser mesh of k-points changes the gradient by 76%.", "At Ga2, a coarser mesh of k-points changes the gradient by 16%.", "By Löwdin's projections, Ga1's p orbital along the axis of Vzz holds 0.87 electrons, and the two across it 0.87 each on average; Ga2's p orbital along the axis of Vzz holds 0.91 electrons, and the two across it 0.88 each on average. These counts move charge from anions to cations, so they compare only between sites with like neighbours, and to about 0.03 electron. In our tests an imbalance of under 0.2 electron followed the gradient poorly.", "The gradient at Ni1, Ni2, Ni3, Ni4 and Ni5 is less sure than the known error says. In our repeats of gradients over 0.3 × 10²¹ V/m² that passed our other checks, our DFT code's and VASP's sizes differed by over a quarter at 17 of 48 sites of Ni and 12 of 44 of Ir, against 4% of all others.", "At Ni1, Ni2, Ni3, Ni4, Ni5 and Zn, a coarser mesh of k-points may change the gradient by up to a quarter, or by 0.04 × 10²¹ V/m² where it is small."]}, "run_times": {"this_property": ["Our DFT code, r²SCAN single point with electric field gradients, 2 runs (16 atoms, spin-polarised): 46 s (484 k-points) and 87 s (1,014 k-points) on 16 vCPUs (AMD EPYC).", "Our DFT code, r²SCAN single point (16 atoms, 1,176 k-points, spin-polarised): 1.7 min on 16 vCPUs (AMD EPYC).", "Together these used 63 vCPU-minutes."]}}